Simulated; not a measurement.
{"formula": "Cs2ZnGe3Te8", "space_group": "P2_12_12_1", "property": "the gap and the moments in a hybrid functional", "method": {"name": "a hybrid functional, starting from the crystal as relaxed in r²SCAN+rVV10", "program": "dft", "settings": {"hybrid": "PBE0"}, "run_in": "PBE0", "as_run": ["The DFT code calculated the crystal as relaxed in r²SCAN+rVV10, with no atom moved, in PBE0, which has 25% exact exchange at every range, with the rest of exchange and correlation from PBE."], "in_general": "Bands and any moments are made self-consistent in the hybrid from the ground state's magnetic order, with atoms held and without spin–orbit coupling. The less a crystal screens, the more exact exchange it needs. In our tests against 125 nonmagnetic solids' measured gaps, HSE06 was mostly nearer where PBE0 gave under 5 eV, which averaged 0.5 too wide. PBE0 was nearer above. Beyond 6.5 eV both fell short. The DFT code gives the levels and the moments, and our own scripts find the band edges among them.", "caveats": ["Spin–orbit coupling, which is left out, may narrow this gap. In our tests on 257 tellurides, pooled over methods from PBE and r²SCAN to hybrids and G₀W₀, it took 0.2 eV off the gap in the median, and up to 0.6."]}, "notes": ["The DFT code calculated the crystal as relaxed in r²SCAN+rVV10, with no atom moved, in PBE0, which has 25% exact exchange at every range, with the rest of exchange and correlation from PBE."], "structure": {"cell": {"a": 8.167, "b": 13.139, "c": 18.851}, "sites": [["Cs", "4a", 0.2468, 0.1125, 0.4496], ["Cs", "4a", 0.2441, 0.8185, 0.3498], ["Zn", "4a", 0.0108, 0.0013, 0.1546], ["Ge", "4a", 0.0025, 0.5132, 0.8475], ["Ge", "4a", 0.2345, 0.5695, 0.5183], ["Ge", "4a", 0.2429, 0.5585, 0.1755], ["Te", "4a", 0.0082, 0.8827, 0.5462], ["Te", "4a", 0.0128, 0.8873, 0.7615], ["Te", "4a", 0.021, 0.1212, 0.2679], ["Te", "4a", 0.0307, 0.1238, 0.0428], ["Te", "4a", 0.238, 0.3732, 0.5445], ["Te", "4a", 0.2403, 0.3745, 0.3427], ["Te", "4a", 0.2454, 0.1335, 0.6527], ["Te", "4a", 0.2489, 0.3625, 0.1494]], "relaxed_in": "r²SCAN+rVV10", "starting_structure": "a measured one from the Crystallography Open Database"}, "values": {"band_gap_by_PBE0_in_eV": 1.78}, "notes_on_the_results": {"notes": ["Band gap (PBE0): 1.78 eV, indirect, from Γ to a point near k = (0, 0.33, 0). At their nearest, the two edges' k-points lie 0.16 Å⁻¹ apart. The least direct gap is 1.79 eV, at a point near k = (0, 0.28, 0). Spin–orbit coupling, which is left out, may narrow this gap. In our tests on 257 tellurides, pooled over methods from PBE and r²SCAN to hybrids and G₀W₀, it took 0.2 eV off the gap in the median, and up to 0.6. r²SCAN+rVV10's own gap is 0.72 eV, and its least direct gap is 0.74 eV. Here k is in the reciprocal axes of the conventional cell."]}, "run_times": {"this_calculation": ["PBE0 single point (56 atoms, 4 k-points): 1.8 min on 32 vCPUs (AMD EPYC).", "PBE0 single point with band energies (56 atoms, 4 k-points, bands at 3 k-points): 4.7 min on 32 vCPUs (AMD EPYC).", "Together these used 3.5 vCPU-hours."]}}